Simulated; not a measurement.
{"material": "amorphous SiO₂/largely crystalline HfO₂ with an oxide layer of 75% Li and 25% Na", "family": "dipole layers between amorphous silica and largely crystalline hafnia", "design": {"dopant": "Li", "codopant": "Na", "share": 25}, "added_cations_1e14_per_cm2": {"Li": 5.44, "Na": 1.81}, "method": "Learned potentials made this structure. NEP89 quenched the two films, and PET-MAD relaxed them, and then, with every mass set to 25 u, melted the middle of the stack at 5000 K, held it at 3200 K for 4.5 ps, cooled it to 1400 K in 9 ps and then to 100 K, and relaxed it. r²SCAN at 500 eV (PAW, Γ point, dipole correction) then relaxed it for up to 12 steps, towards 0.12 eV/Å. Atoms tagged 0 stayed where the potentials put them, and those tagged 2 moved as one body. The undoped stacks' and crystalline oxides' values were calculated beforehand in the DFT code, with the same PAW files. A threshold shift is the vacuum step of a blank, which is the same stack with a layer of HfO₂, less this stack's.", "check_against_measurements": "This method missed its check: for six elements, differences between mean shifts were 0.32 V off, where 0.25 was allowed and predicting no change gives 0.44. That supports a large change's direction, and not its size. The other quantities are unchecked. No measured shift was compared for Li. No measured shift was compared for Na.", "limits": "There is no silicon channel, gate metal or fixed charge, and the layer was put at the interface by hand. The potentials have no explicit long-range electrostatics. PET-MAD's energies favour large dipoles more than r²SCAN's do, so it probably exaggerates differences between layers. The slab's free faces can set its gap. The melt's height is fixed by an assumed volume for each oxide, which the added thickness mostly repeats.", "note": "This is one small glass. Its step scatters from glass to glass by 0.6 to 1.2 V, depending on the layer, so only the mean of many is a prediction. A state's shares are as the DFT code divides it among the atoms, and another division would give other shares.", "zero_of_the_shifts": "The blank only adds HfO₂ to HfO₂, which should shift nothing, yet its vacuum step lies 0.26 ± 0.05 V from that of the stack with no layer, for an unknown cause. So the zero of these shifts is unsure by about that much, and those from the blank were mostly more negative than the measured ones.", "threshold_shift_of_all_cells_V": {"mean": -1.028, "standard_error": 0.078, "cells": 127, "mean_from_the_stack_with_no_layer": -0.762}, "r2SCAN": {"vacuum_step_hafnia_less_silica_eV": -0.565, "slab_gap_eV": 4.122, "highest_filled_state_shares": {"O": 0.94, "Si": 0.0, "Hf": 0.05, "Li": 0.01, "Na": 0.0}, "lowest_empty_state_shares": {"O": 0.58, "Si": 0.13, "Hf": 0.18, "Li": 0.06, "Na": 0.05}, "threshold_shift_V": -1.028, "largest_force_left_eV_per_angstrom": 0.127, "dopants": {"Li": {"effective_coordination_number": 3.04, "oxygen_bond_angstrom": 1.988, "share_of_its_oxygens_on_Si": 0.33, "share_of_its_oxygens_on_Hf": 0.83}, "Na": {"effective_coordination_number": 3.86, "oxygen_bond_angstrom": 2.5, "share_of_its_oxygens_on_Si": 0.6, "share_of_its_oxygens_on_Hf": 0.5}}, "Si_O_Si_bridges": 44, "oxygens_on_one_Si": 8, "O_O_bonds": 0}, "structure_from_the_learned_potentials": {"cell_angstrom": [10.5, 10.5, 28.0], "elements": "O O O Si O Si O Si O O O Si Si O Si O Si O O Si O O O Si Si O O O Si Si O Si O Si O Si O Si O Si O O Si O Si O O O O Si O O O O O O O O O O Si O Si O Si O O O O O Si O O O O O Hf O Hf Hf Hf Hf O O O O Hf O O Hf O O Hf O O Hf O O Hf O O O Hf O O O O Hf O Hf Hf O O O Hf O Hf O Hf O Hf O O Hf O O O O O O O O O O Hf Hf O Hf O Hf O O Hf O O O Li O Li O Li Na Na Li Li Li", "tags": "000101100101110000010110110111000110101010011011010010101100001101010001111121112211212122222212221121112121221222111212111222212112112122122112111111111111", "positions_angstrom": [[5.747, 2.725, 7.827], [1.735, 3.892, 5.859], [0.318, 4.396, 8.005], [6.479, 2.84, 9.237], [6.294, 5.914, 7.687], [4.971, 2.148, 11.706], [2.118, 3.93, 10.076], [0.259, 4.372, 6.378], [9.318, 0.576, 5.597], [8.36, 2.114, 12.103], [5.131, 6.697, 5.591], [0.956, 7.745, 12.323], [0.908, 4.836, 9.452], [8.492, 2.549, 15.023], [8.843, 1.992, 6.257], [10.344, 5.91, 5.974], [7.461, 5.685, 8.789], [9.013, 8.357, 6.237], [1.593, 8.544, 7.961], [8.753, 8.754, 13.154], [6.5, 4.325, 5.636], [5.243, 6.896, 11.929], [2.237, 8.535, 12.771], [5.953, 2.95, 6.238], [1.665, 7.888, 9.473], [7.818, 7.795, 12.242], [3.918, 0.04, 8.824], [10.226, 4.773, 10.596], [0.128, 4.77, 12.201], [4.322, 8.98, 9.091], [9.634, 3.344, 5.767], [9.035, 6.769, 6.439], [1.346, 0.962, 8.629], [2.612, 3.648, 11.621], [5.812, 9.179, 9.667], [6.416, 5.857, 6.058], [0.661, 8.248, 10.71], [2.049, 9.017, 6.478], [6.96, 1.288, 9.401], [10.226, 0.905, 8.66], [7.201, 6.468, 10.143], [4.352, 7.884, 7.93], [3.193, 3.701, 6.587], [1.561, 6.308, 9.239], [6.807, 6.64, 11.701], [0.735, 9.336, 5.621], [3.145, 8.404, 10.082], [6.946, 5.218, 12.528], [9.304, 1.963, 7.826], [6.401, 0.053, 10.31], [8.743, 6.346, 8.011], [9.842, 10.011, 7.933], [3.693, 4.64, 12.209], [4.4, 3.028, 5.674], [10.152, 7.925, 13.305], [3.531, 5.275, 7.068], [5.453, 3.094, 10.456], [1.205, 3.542, 12.474], [7.236, 1.981, 5.922], [2.794, 10.474, 6.586], [9.833, 9.723, 6.333], [7.792, 6.409, 5.484], [8.869, 0.711, 11.528], [5.261, 0.58, 11.336], [3.943, 6.858, 6.694], [9.914, 0.925, 10.269], [7.516, 4.09, 9.106], [9.488, 4.551, 13.313], [2.828, 7.73, 5.88], [3.059, 2.506, 7.709], [2.815, 0.906, 7.938], [7.739, 10.141, 11.05], [2.054, 5.67, 18.064], [2.732, 0.272, 18.083], [0.156, 3.43, 16.49], [4.378, 2.523, 16.491], [0.553, 5.632, 22.086], [5.746, 2.571, 13.031], [7.584, 3.456, 13.468], [0.663, 7.337, 18.277], [2.304, 8.296, 20.981], [7.552, 5.632, 22.086], [4.275, 8.312, 16.59], [1.193, 7.444, 16.399], [7.554, 6.885, 20.503], [6.0, 8.521, 18.826], [9.302, 8.296, 20.984], [6.87, 1.977, 17.295], [7.551, 4.161, 20.698], [5.8, 3.045, 20.988], [0.552, 9.411, 20.699], [9.301, 4.484, 22.513], [7.554, 0.38, 22.092], [7.55, 1.634, 20.51], [6.187, 4.337, 14.905], [0.553, 0.379, 22.093], [5.807, 9.733, 22.514], [2.303, 4.482, 22.516], [3.894, 1.932, 18.301], [2.367, 8.254, 18.906], [7.555, 9.413, 20.695], [3.329, 5.586, 14.814], [5.752, 3.991, 16.939], [3.314, 2.15, 11.714], [5.798, 1.677, 22.465], [9.569, 3.081, 18.9], [2.301, 6.925, 22.454], [8.74, 2.631, 17.08], [5.802, 6.928, 22.456], [4.051, 5.632, 22.084], [4.062, 9.271, 18.345], [4.049, 4.159, 20.696], [9.3, 9.731, 22.517], [9.304, 1.675, 22.465], [6.38, 8.18, 15.81], [5.239, 0.434, 18.602], [8.037, 6.348, 18.426], [2.3, 1.672, 22.467], [0.708, 4.095, 18.224], [5.8, 4.487, 22.51], [3.124, 6.577, 16.424], [4.707, 5.631, 17.355], [6.64, 10.08, 16.436], [2.3, 3.042, 20.991], [0.552, 6.884, 20.501], [4.053, 6.885, 20.501], [2.305, 9.73, 22.512], [9.022, 0.645, 17.522], [9.305, 6.926, 22.458], [9.302, 8.099, 18.832], [2.243, 2.975, 18.887], [0.552, 1.632, 20.509], [5.354, 3.305, 18.884], [7.732, 7.1, 16.682], [9.3, 3.044, 20.99], [4.949, 5.467, 13.593], [4.05, 1.633, 20.509], [5.805, 8.296, 20.982], [7.636, 4.524, 17.569], [4.055, 0.38, 22.092], [4.057, 9.412, 20.698], [9.906, 5.711, 18.206], [7.186, 0.119, 18.277], [0.552, 4.159, 20.699], [9.428, 10.227, 12.723], [8.024, 8.913, 14.582], [0.943, 0.65, 18.866], [1.042, 6.113, 12.34], [5.732, 1.256, 15.938], [5.527, 7.178, 14.446], [10.34, 3.275, 14.624], [9.79, 6.65, 15.182], [2.052, 0.094, 11.725], [8.434, 10.48, 15.617], [3.802, 7.985, 11.999], [3.915, 5.399, 19.086]]}, "structure_after_r2SCAN": {"cell_angstrom": [10.5, 10.5, 28.0], "elements": "O O O Si O Si O Si O O O Si Si O Si O Si O O Si O O O Si Si O O O Si Si O Si O Si O Si O Si O Si O O Si O Si O O O O Si O O O O O O O O O O Si O Si O Si O O O O O Si O O O O O Hf O Hf Hf Hf Hf O O O O Hf O O Hf O O Hf O O Hf O O Hf O O O Hf O O O O Hf O Hf Hf O O O Hf O Hf O Hf O Hf O O Hf O O O O O O O O O O Hf Hf O Hf O Hf O O Hf O O O Li O Li O Li Na Na Li Li Li", "tags": "000101100101110000010110110111000110101010011011010010101100001101010001111121112211212122222212221121112121221222111212111222212112112122122112111111111111", "positions_angstrom": [[5.747, 2.725, 7.827], [1.735, 3.892, 5.859], [0.318, 4.396, 8.005], [6.468, 2.849, 9.25], [6.294, 5.914, 7.687], [5.008, 2.226, 11.782], [2.154, 3.982, 10.088], [0.259, 4.372, 6.378], [9.318, 0.576, 5.597], [8.416, 2.286, 12.028], [5.131, 6.697, 5.591], [0.991, 7.927, 12.319], [0.944, 4.874, 9.431], [8.686, 2.745, 14.866], [8.843, 1.992, 6.257], [10.344, 5.91, 5.974], [7.461, 5.685, 8.789], [9.013, 8.357, 6.237], [1.593, 8.544, 7.961], [8.822, 8.947, 12.981], [6.5, 4.325, 5.636], [5.393, 7.21, 12.024], [2.271, 8.728, 12.758], [5.953, 2.95, 6.238], [1.689, 7.92, 9.479], [8.062, 7.83, 12.067], [3.918, 0.04, 8.824], [10.274, 4.884, 10.58], [0.189, 4.962, 12.169], [4.341, 8.987, 9.095], [9.634, 3.344, 5.767], [9.035, 6.769, 6.439], [1.346, 0.962, 8.629], [2.688, 3.805, 11.644], [5.816, 9.226, 9.718], [6.416, 5.857, 6.058], [0.678, 8.329, 10.692], [2.049, 9.017, 6.478], [6.951, 1.298, 9.434], [10.226, 0.905, 8.66], [7.128, 6.566, 10.053], [4.352, 7.884, 7.93], [3.193, 3.701, 6.587], [1.584, 6.344, 9.216], [6.897, 6.787, 11.629], [0.735, 9.336, 5.621], [3.181, 8.382, 10.079], [6.979, 5.337, 12.366], [9.304, 1.963, 7.826], [6.377, 0.1, 10.384], [8.743, 6.346, 8.011], [9.842, 10.011, 7.933], [3.79, 4.832, 12.135], [4.4, 3.028, 5.674], [10.204, 8.136, 13.335], [3.531, 5.275, 7.068], [5.46, 3.116, 10.478], [1.273, 3.748, 12.505], [7.236, 1.981, 5.922], [2.794, 10.474, 6.586], [9.833, 9.723, 6.333], [7.792, 6.409, 5.484], [8.894, 0.867, 11.502], [5.229, 0.646, 11.387], [3.943, 6.858, 6.694], [9.89, 1.009, 10.228], [7.516, 4.09, 9.106], [9.527, 4.786, 13.247], [2.828, 7.73, 5.88], [3.059, 2.506, 7.709], [2.815, 0.906, 7.938], [7.707, 10.27, 11.207], [2.295, 6.347, 17.818], [2.888, 0.947, 17.865], [0.283, 4.099, 16.212], [4.561, 3.177, 16.315], [0.773, 6.322, 21.857], [5.852, 2.621, 13.077], [7.669, 3.67, 13.393], [0.949, 7.995, 17.964], [2.524, 8.987, 20.752], [7.772, 6.323, 21.857], [4.449, 9.054, 16.387], [1.542, 8.071, 16.108], [7.774, 7.576, 20.273], [6.218, 9.224, 18.6], [9.522, 8.986, 20.755], [7.074, 2.591, 17.075], [7.771, 4.852, 20.469], [6.02, 3.736, 20.759], [0.772, 10.102, 20.469], [9.521, 5.175, 22.284], [7.774, 1.071, 21.863], [7.77, 2.325, 20.281], [6.352, 4.669, 14.741], [0.772, 1.07, 21.863], [6.027, 10.424, 22.284], [2.522, 5.173, 22.286], [4.058, 2.578, 18.1], [2.564, 8.947, 18.692], [7.775, 10.104, 20.466], [3.344, 5.806, 14.706], [5.978, 4.596, 16.835], [3.357, 2.305, 11.851], [6.017, 2.368, 22.235], [9.819, 3.785, 18.674], [2.521, 7.616, 22.224], [8.942, 3.186, 16.942], [6.022, 7.618, 22.227], [4.271, 6.323, 21.855], [4.238, 9.961, 18.138], [4.269, 4.85, 20.467], [9.52, 10.422, 22.287], [9.524, 2.366, 22.235], [6.437, 8.761, 15.599], [5.428, 1.104, 18.357], [8.294, 7.017, 18.2], [2.52, 2.363, 22.238], [0.925, 4.768, 17.934], [6.02, 5.177, 22.281], [3.46, 7.163, 16.076], [4.944, 6.278, 17.181], [6.854, 10.659, 16.2], [2.52, 3.733, 20.762], [0.772, 7.575, 20.272], [4.273, 7.576, 20.272], [2.525, 10.421, 22.282], [9.241, 1.278, 17.544], [9.525, 7.616, 22.229], [9.536, 8.721, 18.585], [2.459, 3.698, 18.655], [0.772, 2.323, 20.28], [5.586, 3.932, 18.691], [7.795, 7.742, 16.494], [9.52, 3.735, 20.761], [4.982, 5.739, 13.561], [4.269, 2.324, 20.28], [6.025, 8.987, 20.753], [7.884, 5.157, 17.34], [4.274, 1.07, 21.862], [4.277, 10.103, 20.468], [10.153, 6.397, 17.802], [7.361, 0.684, 18.068], [0.772, 4.85, 20.47], [9.634, 10.395, 12.592], [7.839, 9.354, 14.179], [1.007, 1.241, 18.657], [1.093, 6.298, 12.344], [5.864, 1.906, 15.704], [5.275, 7.46, 14.62], [10.504, 3.513, 14.454], [10.244, 6.583, 15.132], [1.833, 0.399, 12.246], [8.39, 11.196, 15.134], [3.876, 8.273, 11.994], [4.041, 6.125, 18.861]]}, "run_times": ["melt and quench of 2 cells with the learned potential PET-MAD, 64 runs (156 atoms): 2,222 to 4,991 s each on 4 vCPUs (AMD EPYC, Intel Xeon).", "r²SCAN relaxation, 127 runs (156 atoms): 95 to 758 s each on 16 vCPUs (AMD EPYC, Intel Xeon).", "HSE06 single point, 4 runs (156 atoms): 324 to 595 s each on 16 vCPUs (AMD EPYC, Intel Xeon)."]}